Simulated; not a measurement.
{"material": "amorphous SiO₂/largely crystalline HfO₂ with an oxide layer of 50% Lu and 50% Nd", "family": "dipole layers between amorphous silica and largely crystalline hafnia", "design": {"dopant": "Lu", "codopant": "Nd", "share": 50}, "added_cations_1e14_per_cm2": {"Lu": 3.63, "Nd": 3.63}, "method": "Learned potentials made this structure. NEP89 quenched the two films, and PET-MAD relaxed them, and then, with every mass set to 25 u, melted the middle of the stack at 5000 K, held it at 3200 K for 4.5 ps, cooled it to 1400 K in 9 ps and then to 100 K, and relaxed it. r²SCAN in our DFT code at 500 eV (PAW, Γ point, dipole correction) then relaxed it for up to 12 steps, towards 0.12 eV/Å. Atoms tagged 0 stayed where the potentials put them, and those tagged 2 moved as one body. The undoped stacks' and crystalline oxides' values were calculated beforehand in our DFT code, with the same PAW files. A threshold shift is the vacuum step of a blank, which is the same stack with a layer of HfO₂, less this stack's. The learned potential is poor for open 4f shells, so it melted La in place of Nd, and only the DFT relaxation tells the two apart. There Nd is trivalent, with its 4f electrons held in the core, so their levels are left out of the gap.", "check_against_measurements": "This method missed its check: for six elements, differences between mean shifts were 0.32 V off, where 0.25 was allowed and predicting no change gives 0.44. That supports a large change's direction, and not its size. The other quantities are unchecked. No measured shift was compared for Lu. No measured shift was compared for Nd.", "limits": "There is no silicon channel, gate metal or fixed charge, and the layer was put at the interface by hand. The potentials have no explicit long-range electrostatics. PET-MAD's energies favour large dipoles more than r²SCAN's do, so it probably exaggerates differences between layers. The slab's free faces can set its gap. The melt's height is fixed by an assumed volume for each oxide, which the added thickness mostly repeats.", "note": "This is one small glass. Its step scatters from glass to glass by 0.6 to 1.2 V, depending on the layer, so only the mean of many is a prediction. A state's shares are as our DFT code divides it among the atoms, and another division would give other shares.", "caution": "Some of these results are doubtful; see the notes after them.", "zero_of_the_shifts": "The blank only adds HfO₂ to HfO₂, which should shift nothing, yet its vacuum step lies 0.26 ± 0.05 V from that of the stack with no layer, for an unknown cause. So the zero of these shifts is unsure by about that much, and those from the blank were mostly more negative than the measured ones.", "threshold_shift_of_all_cells_V": {"mean": -0.295, "standard_error": 0.064, "cells": 128, "mean_from_the_stack_with_no_layer": -0.03}, "r2SCAN": {"vacuum_step_hafnia_less_silica_eV": -0.775, "slab_gap_eV": 4.352, "highest_filled_state_shares": {"O": 0.95, "Si": 0.0, "Hf": 0.05, "Lu": 0.0, "Nd": 0.0}, "lowest_empty_state_shares": {"O": 0.51, "Si": 0.02, "Hf": 0.3, "Lu": 0.03, "Nd": 0.14}, "threshold_shift_V": -0.915, "largest_force_left_eV_per_angstrom": 0.482, "dopants": {"Lu": {"effective_coordination_number": 5.05, "oxygen_bond_angstrom": 2.197, "share_of_its_oxygens_on_Si": 0.36, "share_of_its_oxygens_on_Hf": 0.5}, "Nd": {"effective_coordination_number": 5.21, "oxygen_bond_angstrom": 2.378, "share_of_its_oxygens_on_Si": 0.5, "share_of_its_oxygens_on_Hf": 0.39}}, "Si_O_Si_bridges": 43, "oxygens_on_one_Si": 10, "O_O_bonds": 0}, "structure_from_the_learned_potentials": {"cell_angstrom": [10.5, 10.5, 29.0], "elements": "O O O O O O O O O Si O O Si Si O Si Si Si O O O O O O O Si O O O O O Si O O O O O O O O O O Si Si Si O Si O O O Si O O O Si Si O O Si Si Si O Si O Si Si O O Si O Si Si O Hf O O O O O O O Hf Hf O O O Hf Hf O Hf O O O Hf Hf O Hf O O O Hf O O O O O O Hf O O O O Hf O O Hf O Hf Hf O O O O Hf O Hf O O O O O Hf O Hf Hf O Hf Hf O Hf O Hf O O O Lu Nd Lu Nd O O O O Lu O O O O Lu Nd O Nd O O", "tags": "10010001001010111010110111011000110111100011001000000010111011111011000022212112122111212112221111111212121121222111112212211211122222122122212211111111111111111111", "positions_angstrom": [[1.239, 0.893, 10.241], [7.977, 2.748, 6.813], [0.426, 9.484, 7.395], [2.064, 9.343, 9.399], [2.584, 2.646, 5.685], [4.185, 0.449, 6.146], [9.515, 9.741, 5.208], [1.687, 5.515, 9.87], [2.039, 4.202, 7.712], [7.746, 1.691, 8.008], [1.012, 9.235, 11.882], [6.371, 1.012, 7.552], [2.463, 0.441, 9.243], [0.568, 9.525, 5.769], [7.455, 9.924, 17.568], [5.253, 4.99, 9.642], [1.717, 5.603, 11.477], [9.56, 9.828, 8.183], [6.472, 10.297, 10.332], [1.297, 8.131, 5.271], [8.66, 6.022, 10.083], [4.033, 0.504, 9.68], [8.597, 4.931, 5.571], [8.73, 7.749, 12.003], [7.482, 2.133, 9.572], [1.702, 2.669, 12.88], [0.085, 3.268, 6.183], [8.668, 5.153, 12.582], [5.5, 6.128, 10.802], [8.351, 9.051, 7.427], [9.152, 0.88, 8.013], [5.559, 10.349, 6.804], [3.033, 2.207, 11.954], [0.347, 6.415, 11.832], [2.138, 6.81, 7.447], [4.597, 8.502, 10.564], [9.855, 9.476, 9.738], [5.745, 1.823, 11.761], [1.586, 4.225, 12.306], [9.245, 4.48, 8.155], [2.243, 1.184, 7.838], [7.773, 6.522, 7.522], [9.21, 6.297, 11.575], [4.517, 7.194, 11.575], [9.147, 3.828, 6.647], [1.614, 5.299, 5.388], [4.506, 2.928, 11.85], [8.038, 7.598, 5.186], [1.598, 0.23, 5.436], [6.657, 4.666, 8.782], [1.607, 3.85, 6.193], [4.051, 5.562, 8.705], [10.165, 6.702, 6.551], [6.602, 9.758, 5.665], [6.982, 1.311, 10.866], [1.216, 6.734, 6.112], [9.431, 10.052, 13.613], [10.149, 4.322, 14.718], [5.051, 9.733, 9.622], [2.69, 1.112, 6.268], [8.937, 5.224, 14.208], [3.021, 6.539, 11.857], [9.281, 1.134, 13.27], [5.135, 7.711, 12.976], [0.829, 9.774, 10.43], [8.066, 5.465, 8.703], [4.662, 3.688, 10.4], [0.176, 1.912, 12.823], [8.619, 6.443, 6.15], [5.19, 9.317, 8.036], [2.451, 5.576, 8.46], [8.099, 9.102, 5.816], [5.548, 4.018, 21.997], [4.078, 7.519, 23.384], [2.782, 2.272, 23.759], [1.636, 5.798, 20.199], [5.224, 9.268, 23.81], [6.849, 5.792, 20.174], [5.339, 2.305, 16.112], [8.077, 4.02, 21.807], [4.888, 9.865, 16.446], [6.664, 5.768, 22.288], [1.414, 2.272, 22.284], [9.335, 2.449, 19.579], [9.384, 5.738, 20.074], [9.313, 4.59, 17.8], [1.415, 9.27, 22.282], [0.271, 5.749, 18.643], [10.476, 2.268, 23.811], [3.378, 0.592, 19.801], [4.214, 7.675, 17.901], [2.783, 9.273, 23.757], [2.781, 5.775, 23.758], [4.078, 0.519, 23.387], [8.132, 4.124, 19.554], [5.066, 6.077, 15.901], [2.954, 4.088, 19.641], [1.789, 2.14, 20.189], [6.671, 4.361, 18.083], [4.117, 4.106, 17.829], [5.574, 9.174, 18.293], [2.828, 7.52, 21.8], [1.583, 7.308, 18.129], [5.223, 5.768, 23.81], [1.614, 9.138, 20.113], [8.032, 5.772, 23.764], [2.096, 0.384, 18.172], [5.568, 2.643, 18.195], [0.298, 4.021, 21.998], [7.105, 9.275, 20.034], [0.299, 7.521, 21.997], [10.476, 9.27, 23.81], [9.329, 7.52, 23.39], [6.86, 2.396, 20.035], [4.117, 5.816, 19.705], [5.248, 5.866, 17.96], [9.566, 7.728, 18.455], [0.61, 9.156, 18.213], [4.077, 4.018, 23.388], [8.078, 0.52, 21.805], [9.879, 0.11, 18.912], [8.034, 2.272, 23.765], [8.079, 7.519, 21.806], [0.507, 1.962, 18.617], [1.325, 3.968, 18.424], [6.665, 2.271, 22.29], [6.809, 7.36, 18.046], [5.251, 0.643, 18.681], [4.221, 9.21, 19.903], [2.828, 0.521, 21.801], [5.55, 0.521, 21.998], [9.33, 0.519, 23.388], [0.299, 0.52, 21.994], [1.413, 5.772, 22.284], [2.979, 7.541, 19.662], [5.224, 2.269, 23.814], [6.666, 9.27, 22.287], [7.97, 0.737, 19.262], [5.552, 7.519, 21.996], [9.328, 4.02, 23.391], [8.033, 9.273, 23.762], [8.025, 7.373, 19.76], [2.825, 4.021, 21.803], [10.475, 5.771, 23.812], [0.335, 1.888, 16.67], [9.182, 3.124, 16.111], [8.432, 8.094, 16.286], [6.722, 0.624, 15.914], [7.247, 9.114, 12.609], [6.772, 9.108, 14.84], [4.818, 3.868, 13.105], [9.255, 6.792, 14.595], [8.201, 1.027, 11.927], [5.548, 4.185, 14.994], [4.186, 2.481, 19.779], [0.137, 9.15, 16.287], [8.382, 1.7, 14.535], [7.609, 4.625, 14.981], [4.609, 8.15, 15.129], [0.606, 8.367, 13.836], [2.728, 9.082, 14.756], [2.528, 0.691, 15.767], [7.588, 1.902, 17.541], [2.215, 2.376, 14.37]]}, "structure_after_r2SCAN": {"cell_angstrom": [10.5, 10.5, 29.0], "elements": "O O O O O O O O O Si O O Si Si O Si Si Si O O O O O O O Si O O O O O Si O O O O O O O O O O Si Si Si O Si O O O Si O O O Si Si O O Si Si Si O Si O Si Si O O Si O Si Si O Hf O O O O O O O Hf Hf O O O Hf Hf O Hf O O O Hf Hf O Hf O O O Hf O O O O O O Hf O O O O Hf O O Hf O Hf Hf O O O O Hf O Hf O O O O O Hf O Hf Hf O Hf Hf O Hf O Hf O O O Lu Nd Lu Nd O O O O Lu O O O O Lu Nd O Nd O O", "tags": "10010001001010111010110111011000110111100011001000000010111011111011000022212112122111212112221111111212121121222111112212211211122222122122212211111111111111111111", "positions_angstrom": [[1.191, 0.984, 10.182], [7.977, 2.748, 6.813], [0.426, 9.484, 7.395], [2.014, 9.384, 9.463], [2.584, 2.646, 5.685], [4.185, 0.449, 6.146], [9.515, 9.741, 5.208], [1.655, 5.568, 9.848], [2.039, 4.202, 7.712], [7.746, 1.691, 8.008], [0.971, 9.502, 11.948], [6.371, 1.012, 7.552], [2.439, 0.467, 9.255], [0.568, 9.525, 5.769], [7.22, 10.521, 17.275], [5.248, 4.967, 9.62], [1.704, 5.632, 11.454], [9.56, 9.828, 8.183], [6.397, 10.234, 10.395], [1.297, 8.131, 5.271], [8.722, 6.107, 10.008], [4.014, 0.492, 9.679], [8.597, 4.931, 5.571], [8.975, 8.056, 11.748], [7.442, 2.085, 9.581], [1.64, 2.673, 12.748], [0.085, 3.268, 6.183], [8.459, 5.556, 12.499], [5.499, 6.076, 10.8], [8.351, 9.051, 7.427], [9.152, 0.88, 8.013], [5.559, 10.349, 6.804], [2.96, 2.193, 11.813], [0.371, 6.484, 11.853], [2.138, 6.81, 7.447], [4.509, 8.426, 10.465], [9.841, 9.525, 9.737], [5.684, 1.838, 11.746], [1.513, 4.228, 12.209], [9.245, 4.48, 8.155], [2.243, 1.184, 7.838], [7.773, 6.522, 7.522], [9.244, 6.523, 11.472], [4.52, 7.172, 11.527], [9.147, 3.828, 6.647], [1.614, 5.299, 5.388], [4.427, 2.928, 11.738], [8.038, 7.598, 5.186], [1.598, 0.23, 5.436], [6.657, 4.666, 8.782], [1.607, 3.85, 6.193], [4.051, 5.562, 8.705], [10.165, 6.702, 6.551], [6.602, 9.758, 5.665], [6.908, 1.27, 10.866], [1.216, 6.734, 6.112], [9.292, 10.145, 13.743], [9.906, 5.153, 14.74], [5.0, 9.699, 9.62], [2.69, 1.112, 6.268], [8.551, 5.776, 14.13], [3.034, 6.521, 11.846], [9.181, 1.201, 13.24], [5.183, 7.755, 12.882], [0.774, 9.885, 10.452], [8.066, 5.465, 8.703], [4.639, 3.621, 10.269], [0.08, 1.945, 12.745], [8.619, 6.443, 6.15], [5.19, 9.317, 8.036], [2.451, 5.576, 8.46], [8.099, 9.102, 5.816], [5.407, 4.576, 21.701], [3.937, 8.077, 23.089], [2.642, 2.83, 23.464], [1.482, 6.332, 19.9], [5.084, 9.826, 23.514], [6.691, 6.371, 19.854], [5.14, 2.831, 15.917], [7.937, 4.578, 21.511], [4.581, 10.386, 16.18], [6.524, 6.326, 21.992], [1.273, 2.829, 21.989], [9.195, 2.938, 19.364], [9.235, 6.308, 19.754], [9.203, 4.977, 17.593], [1.274, 9.828, 21.986], [0.131, 6.265, 18.344], [10.335, 2.826, 23.515], [3.242, 1.16, 19.525], [4.079, 8.184, 17.633], [2.643, 9.831, 23.461], [2.641, 6.332, 23.462], [3.937, 1.076, 23.091], [8.014, 4.639, 19.288], [4.908, 6.515, 15.726], [2.819, 4.627, 19.358], [1.653, 2.689, 19.895], [6.557, 4.883, 17.84], [3.995, 4.666, 17.607], [5.396, 9.716, 18.018], [2.687, 8.078, 21.504], [1.444, 7.833, 17.865], [5.082, 6.326, 23.514], [1.464, 9.673, 19.85], [7.892, 6.329, 23.468], [1.929, 0.919, 17.924], [5.421, 3.186, 17.956], [0.157, 4.579, 21.702], [6.952, 9.826, 19.743], [0.158, 8.079, 21.701], [10.336, 9.828, 23.514], [9.188, 8.078, 23.094], [6.714, 2.941, 19.769], [3.987, 6.36, 19.474], [5.18, 6.401, 17.77], [9.418, 8.288, 18.104], [0.48, 9.685, 18.053], [3.936, 4.576, 23.092], [7.937, 1.078, 21.51], [9.681, 0.614, 18.608], [7.894, 2.83, 23.469], [7.939, 8.077, 21.51], [0.349, 2.528, 18.325], [1.204, 4.499, 18.129], [6.525, 2.828, 21.994], [6.686, 7.956, 17.719], [5.092, 1.189, 18.411], [4.055, 9.752, 19.615], [2.687, 1.078, 21.505], [5.409, 1.078, 21.702], [9.19, 1.076, 23.093], [0.158, 1.078, 21.698], [1.272, 6.33, 21.988], [2.852, 8.054, 19.377], [5.084, 2.827, 23.519], [6.525, 9.828, 21.991], [7.811, 1.283, 19.006], [5.411, 8.077, 21.701], [9.187, 4.577, 23.096], [7.893, 9.83, 23.467], [7.88, 7.931, 19.434], [2.685, 4.578, 21.507], [10.334, 6.328, 23.516], [0.105, 2.365, 16.412], [8.969, 3.577, 15.874], [8.439, 9.046, 16.017], [6.433, 1.167, 15.621], [7.257, 9.064, 12.593], [6.542, 9.629, 14.655], [4.644, 3.964, 12.923], [8.525, 7.413, 14.398], [8.123, 0.94, 11.913], [5.237, 4.622, 14.792], [4.058, 3.036, 19.551], [0.273, 9.718, 16.045], [8.281, 1.96, 14.378], [7.324, 4.909, 14.779], [4.524, 8.511, 14.974], [0.495, 8.441, 13.735], [2.58, 9.132, 14.478], [2.252, 0.705, 15.576], [7.424, 2.456, 17.274], [2.158, 2.443, 14.228]]}, "notes_on_the_results": {"known_limit": "Where our DFT code holds a lanthanide's 4f shell in the core, it uses pslibrary's PAW files with an added f projector. That projector was set by agreement with VASP, so a repeat in VASP isn't wholly independent. "}, "run_times": ["melt and quench of 2 cells with the learned potential PET-MAD, 64 runs (164 atoms): 2,451 to 6,297 s each on 4 vCPUs (AMD EPYC, Intel Xeon).", "r²SCAN relaxation in our DFT code, 128 runs (164 atoms): 128 to 1,250 s each on 16 vCPUs (AMD EPYC, Intel Xeon).", "HSE06 single point in our DFT code, 4 runs (164 atoms): 422 to 1,020 s each on 16 vCPUs (AMD EPYC, Intel Xeon)."]}